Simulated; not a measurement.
{"formula": "TlInSe2", "space_group": "I4/mcm", "property": "the elastic constants, and the bulk, shear and Young's moduli, in a hybrid", "method": {"name": "small strains in a hybrid, starting from the crystal as relaxed in PBE0", "program": "dft", "run_in": "PBE0", "as_run": ["The DFT code strained the relaxed crystal in PBE0. Its stresses are corrected for a coarse k-mesh by runs of r²SCAN."], "by_quantity": ["bulk modulus: PBE0, Hill's mean"], "in_general": "The crystal is strained slightly along each independent direction, in the hybrid that relaxed it and its own magnetic order. Each cell's atoms are relaxed on a coarse k-mesh, and r²SCAN's change of stress on a fine one corrects for that, except in a magnetic or correlated insulator, or where a strain nearly closes r²SCAN's gap. The moduli are Hill's means at 0 K. The DFT code relaxes the crystal and each strained cell's atoms, and gives the stresses. Our own scripts combine them and fit the constants."}, "notes": ["The DFT code strained the relaxed crystal in PBE0. Its stresses are corrected for a coarse k-mesh by runs of r²SCAN."], "values": {"bulk_modulus_in_GPa": 25, "shear_modulus_in_GPa": 13, "Young's_modulus_in_GPa": 33}, "structure": {"cell": {"a": 8.198, "c": 6.909}, "sites": [["Tl", "4a", 0, 0, 0.25], ["In", "4b", 0, 0.5, 0.25], ["Se", "8h", 0.1694, 0.6694, 0]], "relaxed_in": "PBE0", "starting_structure": "a measured one from the Crystallography Open Database"}, "notes_on_the_results": {"notes": ["Elastic constants in GPa (atoms relaxed under strains of about 1%, x along a and y in the plane of a and b): C₁₁ = 39.4, C₁₂ = 15.0, C₁₃ = 12.4, C₃₃ = 78.6, C₄₄ = 9.9, C₆₆ = 10.1.", "A polycrystal, by Hill's mean: bulk modulus 25.4 GPa, shear modulus 12.8 GPa, Young's modulus 32.9 GPa, Poisson's ratio 0.28.", "Held at the hybrid's lattice and not its own, and with its atoms relaxed, r²SCAN gives a bulk modulus of 27.2 GPa and a shear modulus of 13.7 GPa."]}, "run_times": {"this_calculation": ["r²SCAN relaxation in a fixed cell for the elastic constants, 3 runs (8 atoms, 5×5×5 k-mesh): from 23 s (4 steps) to 37 s (5 steps) on 4 vCPUs (AMD EPYC), summing to 96 s.", "r²SCAN relaxation in a fixed cell for the elastic constants, 2 runs (8 atoms, 5×5×5 k-mesh): 15 s (5 steps) and 17 s (7 steps) on 16 vCPUs (AMD EPYC).", "PBE0 relaxation in a fixed cell for the elastic constants, 4 runs (8 atoms, 3×3×3 k-mesh, 3 steps): 45 s to 2.6 min each on 16 vCPUs, summing to 7.0 min.", "r²SCAN single point for the elastic constants, 8 runs (8 atoms): from 3 s (3×3×3 k-mesh) to 8 s (5×5×5 k-mesh) on 4 vCPUs (AMD EPYC), summing to 38 s.", "Together these used 2.2 vCPU-hours."]}}